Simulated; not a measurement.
{"material": "amorphous Ta₈₇Ti₇Ga₆ oxide", "family": "optical oxide films and glasses", "design": {"base": "Ta", "second": "Ti", "second_percent": 7, "third": "Ga", "third_percent": 6, "fourth": null, "fourth_percent": 0}, "nominal_atomic_percent": {"Ga": 1.76, "O": 70.63, "Ta": 25.55, "Ti": 2.06}, "method": "The learned potential PET-MAD-S 1.6 cooled 6 melts of about 101 atoms (starting temperature 4000 to 4400 K) at 88 to 97 K/ps, with its pressure corrected to DFT's, to 45% of their starting temperature, and then to 300 K in a few ps. r²SCAN+rVV10 then relaxed each glass's atoms and volume at 0 K. Springs kept the hot anions from pairing. So fast a quench leaves more disorder than a real glass has, and the composition may really crystallise or unmix. VASP then calculated the cells in r²SCAN+rVV10 at one k-point, without spin. A cell counts as relaxed if no force is over 0.15 eV/Å. A learned potential proposes how the ions follow a strain or a field, and directions in which it slides are pinned. That can leave one cell's modulus a fifth too high. The moduli are Voigt's averages, an upper bound. Neighbours are counted within 1.32 times the cation's usual distance to its three nearest anions, and their means are over the cations. The mean bond length averages each kind of bond's median. The formation energy is from the elements' crystals and molecules, whose runs had their own cutoff and k-meshes, with no correction. The electrons' responses are plain r²SCAN's. The spectrum is of independent electrons on a finer mesh, with the empty bands raised by HSE06's shift. Tauc's line is fitted where α is 30,000 to 200,000 per cm, and no gap is given where it ends well below the cells' lowest transitions. The index is at 633 nm, from ε∞ in a finite field, with that spectrum's dispersion.", "check_against_measurements": {"summary": "Against measurements on dense films and bulk glasses of oxides and oxynitrides, this method's mean error, and its root-mean-square error in a change, were: density 1% low and 5% (45 cases); Young's modulus 18% low and 21% (29 cases); index 1% high and 3% (34 cases); dielectric constant κ 3% low and 37% (76 cases); Tauc gap 13% low and 23% (31 cases, and 1 with no value). Over amorphous materials of all sorts, they were 1% high and 2% for 50 bond lengths, and 1% high and 13% for 53 coordination numbers. No formation energy or thermal conductivity was compared.", "properties": {"density": {"bar": "met", "least_change_taken_as_resolved": "12%"}, "Young's modulus": {"bar": "missed, with an error in a change of 21% (23% among films), against a bar of 11% and 64% for predicting no change", "least_change_taken_as_resolved": "26%"}, "refractive index": {"bar": "missed, with an error in a change of 4.1% among films, against a bar of 3.5% and 19% for predicting no change", "least_change_taken_as_resolved": "7%"}, "dielectric constant κ": {"bar": "missed, with an error in a change of 37% (45% among films), against a bar of 15% and 90% for predicting no change", "least_change_taken_as_resolved": "57%"}, "Tauc gap": {"bar": "missed, with an error in a change of 23%, against a bar of 9% and 39% for predicting no change", "least_change_taken_as_resolved": "26%"}, "mean bond length": {"bar": "missed, with an error in a change of 2.7% among films, against a bar of 2% and 22% for predicting no change", "least_change_taken_as_resolved": "4%"}, "mean coordination number": {"bar": "missed, with an error in a change of 13% (15% among films), against a bar of 10% and 69% for predicting no change", "least_change_taken_as_resolved": "17%"}}}, "density_g_per_cm3": {"mean": 7.017, "standard_error": 0.132, "cells": 6}, "youngs_modulus_gpa": {"mean": 86.431, "standard_error": 5.821, "cells": 5}, "refractive_index": {"mean": 2.062, "standard_error": 0.025, "cells": 4}, "static_dielectric_constant": {"mean": 17.039, "standard_error": 0.827, "cells": 4}, "tauc_gap_ev": {"mean": 4.635, "standard_error": 0.096, "cells": 4}, "mean_coordination": {"mean": 5.455, "standard_error": 0.063, "cells": 6}, "mean_bond_length_angstrom": {"mean": 1.943, "standard_error": 0.004, "cells": 6}, "formation_energy_ev_per_atom": {"mean": -2.987, "standard_error": 0.009, "cells": 6}, "reuss_lower_bound_on_youngs_modulus_gpa": 77.495, "neighbours": {"Ga": {"O": {"number": 4.364, "median_distance_angstrom": 1.858}}, "O": {"Ga": {"number": 0.112, "median_distance_angstrom": 1.858}, "Ta": {"number": 2.021, "median_distance_angstrom": 1.953}, "Ti": {"number": 0.136, "median_distance_angstrom": 1.865}}, "Ta": {"O": {"number": 5.581, "median_distance_angstrom": 1.953}}, "Ti": {"O": {"number": 4.833, "median_distance_angstrom": 1.865}}}, "spectrum": {"note": "Near and below the gap it includes the defect states that so fast a quench leaves.", "photon_energy_ev": [3.6, 4.1, 4.6, 5.1, 5.6, 6.1, 6.6, 7.1, 7.6], "epsilon_2": [0.0, 0.0, 0.02, 0.594, 2.381, 4.305, 5.307, 5.301, 4.928]}, "notes_on_the_results": {"remarks": ["Cell 2 gave no elastic constants. They came out unstable, which this method's noise can cause.", "HSE06's highest filled and lowest empty levels at Γ, which may be a defect's, lie 4.63, 4.76, 4.69, 4.93 eV apart in the cells. It puts the six levels on each side of the gap 1.10 eV further apart, on average, than r²SCAN does.", "Tauc's line is fitted to the cells' mean r²SCAN spectrum of independent electrons, raised by that much, where α is 30,000 to 200,000 cm⁻¹. α first reaches 10,000 cm⁻¹ at 4.80 eV and 100,000 cm⁻¹ at 5.25 eV.", "The cells' own indices are 2.127, 2.051, 2.064, 2.005, and those cells' mean density is 6.909 g/cm³."]}, "run_times": ["melt and quench on the learned potential PET-MAD-S 1.6 (with VASP's single points, to correct its pressure), 6 runs (96 to 102 atoms): 6,695 to 10,272 s each on 4 vCPUs (AMD EPYC).", "r²SCAN+rVV10 relaxation in VASP, 6 runs (96 to 102 atoms): 928 to 8,826 s each on 16 vCPUs (AMD EPYC).", "r²SCAN response to a field in VASP, 4 runs (102 atoms): 2,406 to 5,159 s each on 16 vCPUs (AMD EPYC).", "r²SCAN+rVV10 force constants in VASP, 4 runs (102 atoms): 1,341 to 2,091 s each on 16 vCPUs (AMD EPYC, Intel Xeon).", "r²SCAN+rVV10 elastic constants in VASP, 5 runs (96 to 102 atoms): 1,545 to 3,470 s each on 16 vCPUs (AMD EPYC, Intel Xeon).", "HSE06 levels in VASP, 4 runs (102 atoms): 225 to 790 s each on 16 vCPUs (AMD EPYC, Intel Xeon).", "r²SCAN optical spectrum in VASP, 4 runs (102 atoms): 664 to 1,848 s each on 16 vCPUs (AMD EPYC).", "r²SCAN+rVV10 elastic constants in VASP, with no result: 2,531 s on 16 vCPUs (AMD EPYC).", "r²SCAN response to a field in VASP (again, by damped steps, as the Born charges had missed their sum rule) (102 atoms): 4,313 s on 16 vCPUs (AMD EPYC)."]}